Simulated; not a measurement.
{"formula": "Cs2PbGeBr6", "space_group": "Fm-3m", "property": "band gap", "method": {"name": "HSE06, without phonons or spin–orbit coupling, but for the values that name the coupling", "program": "dft", "known_error": "In our tests on 56 compounds of Tl, Pb or Bi, HSE06 without spin–orbit coupling missed the measured gap by 0.5 eV on average, and was usually too wide."}, "notes": ["The change that spin–orbit coupling makes to the gap is from HSE06 made self-consistent with it.", "If this is a halide perovskite, its gap with the coupling is far too narrow: in our tests by 0.5 eV with germanium, and in static cubic cells by 1.1 to 2.1 with tin and 1.5 with lead."], "values": {"band_gap_eV": 1.49, "gap_type": "direct", "valence_top_at": "Γ", "conduction_bottom_at": "Γ", "least_direct_gap_eV": 1.49, "band_gap_with_spin_orbit_eV": 0.69, "least_direct_gap_with_spin_orbit_eV": 0.69}, "structure": {"cell": {"a": 11.365}, "sites": [["Cs", "8c", 0.25, 0.25, 0.25], ["Pb", "4a", 0, 0, 0], ["Ge", "4b", 0.5, 0.5, 0.5], ["Br", "24e", 0.2588, 0, 0]], "relaxed_in": "r²SCAN+rVV10", "starting_structure": "a calculated one from the Alexandria database"}, "ground_state": {"method": "r²SCAN+rVV10", "program": "dft", "energy_above_hull_meV_per_atom": 22, "band_gap_eV": 1.21, "band_gap_with_spin_orbit_eV": 0.44, "magnetic_order": "none"}, "run_times": {"this_property": ["HSE06 single point, 2 runs (10 atoms): 7 s (2×2×2 k-mesh) and 22 s (4×4×4 k-mesh) on 16 vCPUs (Intel Xeon).", "HSE06+SOC single point (10 atoms, 2×2×2 k-mesh): 29 s on 16 vCPUs (Intel Xeon).", "Together these used 15 vCPU-minutes."]}}